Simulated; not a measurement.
{"formula": "Ho(OH)2Cl", "space_group": "P2_1/m", "property": "infrared spectrum", "method": {"name": "r²SCAN+rVV10, from the harmonic vibrations at Γ and the Born charges, with the response to a field in r²SCAN", "program": "our DFT code", "known_error": "In our tests of r²SCAN on 200 measured infrared and Raman lines of 41 crystals, half of the frequencies were within 1.6% and nine in ten within 7%, soft ones worst, but no intensity was compared with a measurement; none of those tests used our PAW files with 4f in the core."}, "notes": ["By symmetry, the optical modes are 12Ag + 6Bg, seen in Raman spectra alone; and 5Au + 10Bu, seen in infrared spectra alone.", "Only a few kinds of bond are examined in naming a mode's motion, so it may also stretch others.", "The lines are at their harmonic, transverse frequencies. Stability away from Γ wasn't calculated. Intensities are areas, averaged over directions and for a mole of the formula as it's written. A relative one has the largest as 100, and is null where symmetry forbids the line. Brackets give the direction of the field that is absorbed. Only the main shares of the kinetic energy are given.", "Harmonic stretches of bonds to H lie several per cent above the real ones.", "The remaining notes are on the crystal's structure and ground state.", "Ho is calculated as trivalent, with its 4f electrons held in the core, so their moment and levels are left out. Its PAW file is pslibrary's, regenerated with an added f projector that was set by agreement with VASP.", "The gap in r²SCAN+rVV10 is usually too narrow, but the 4f levels that are left out, above all Pr's and Tb's, can really lie inside a wide gap, and make the real one narrower still."], "structure": {"cell": {"a": 6.112, "b": 3.578, "c": 6.561, "beta": 106.97}, "sites": [["Ho", "2e", 0.2132, 0.25, 0.3863], ["O", "2e", 0.0506, 0.25, 0.6614], ["O", "2e", 0.6039, 0.25, 0.4095], ["H", "2e", 0.1496, 0.25, 0.8067], ["H", "2e", 0.6236, 0.25, 0.2683], ["Cl", "2e", 0.7321, 0.25, 0.9297]], "relaxed_in": "r²SCAN+rVV10", "starting_structure": "a measured one from the Crystallography Open Database"}, "values": {"infrared_active_lines": 15, "strongest_line_cm-1": 3698, "its_intensity_km_per_mol": 811, "total_intensity_km_per_mol": 2998, "highest_polar_longitudinal_frequency_cm-1": 3721, "lines": [{"frequency_cm-1": 105, "symmetry": "Ag", "relative_intensity": null, "raman_active": true, "kinetic_energy": "Ho 89%"}, {"frequency_cm-1": 107, "symmetry": "Bu (⊥ b)", "relative_intensity": 7, "raman_active": false, "kinetic_energy": "Cl 82%, Ho 16%"}, {"frequency_cm-1": 110, "symmetry": "Bg", "relative_intensity": null, "raman_active": true, "kinetic_energy": "Ho 92%"}, {"frequency_cm-1": 138, "symmetry": "Au (∥ b)", "relative_intensity": 14, "raman_active": false, "kinetic_energy": "Cl 83%, Ho 16%"}, {"frequency_cm-1": 153, "symmetry": "Bg", "relative_intensity": null, "raman_active": true, "kinetic_energy": "Cl 92%"}, {"frequency_cm-1": 156, "symmetry": "Ag", "relative_intensity": null, "raman_active": true, "kinetic_energy": "Cl 79%, Ho 18%"}, {"frequency_cm-1": 166, "symmetry": "Ag", "relative_intensity": null, "raman_active": true, "kinetic_energy": "Ho 73%, Cl 20%"}, {"frequency_cm-1": 187, "symmetry": "Bu (⊥ b)", "relative_intensity": 19, "raman_active": false, "kinetic_energy": "Cl 77%, Ho 19%"}, {"frequency_cm-1": 204, "symmetry": "Ag", "relative_intensity": null, "raman_active": true, "kinetic_energy": "Cl 83%"}, {"frequency_cm-1": 283, "symmetry": "Au (∥ b)", "relative_intensity": 29, "raman_active": false, "kinetic_energy": "O 81%", "motion": "shifts OH groups"}, {"frequency_cm-1": 295, "symmetry": "Bu (⊥ b)", "relative_intensity": 25, "raman_active": false, "kinetic_energy": "O 83%", "motion": "shifts OH groups"}, {"frequency_cm-1": 317, "symmetry": "Ag", "relative_intensity": null, "raman_active": true, "kinetic_energy": "O 81%", "motion": "shifts OH groups"}, {"frequency_cm-1": 325, "symmetry": "Au (∥ b)", "relative_intensity": 3, "raman_active": false, "kinetic_energy": "O 94%", "motion": "shifts OH groups"}, {"frequency_cm-1": 336, "symmetry": "Bg", "relative_intensity": null, "raman_active": true, "kinetic_energy": "O 98%", "motion": "shifts OH groups"}, {"frequency_cm-1": 360, "symmetry": "Bu (⊥ b)", "relative_intensity": 10, "raman_active": false, "kinetic_energy": "O 85%", "motion": "shifts OH groups"}, {"frequency_cm-1": 373, "symmetry": "Bg", "relative_intensity": null, "raman_active": true, "kinetic_energy": "O 97%", "motion": "shifts OH groups"}, {"frequency_cm-1": 393, "symmetry": "Ag", "relative_intensity": null, "raman_active": true, "kinetic_energy": "O 94%", "motion": "shifts OH groups"}, {"frequency_cm-1": 401, "symmetry": "Bu (⊥ b)", "relative_intensity": 8, "raman_active": false, "kinetic_energy": "O 83%", "motion": "shifts OH groups"}, {"frequency_cm-1": 426, "symmetry": "Ag", "relative_intensity": null, "raman_active": true, "kinetic_energy": "O 92%", "motion": "shifts OH groups"}, {"frequency_cm-1": 447, "symmetry": "Ag", "relative_intensity": null, "raman_active": true, "kinetic_energy": "O 92%", "motion": "shifts OH groups"}, {"frequency_cm-1": 476, "symmetry": "Bu (⊥ b)", "relative_intensity": 7, "raman_active": false, "kinetic_energy": "O 88%", "motion": "shifts OH groups"}, {"frequency_cm-1": 579, "symmetry": "Au (∥ b)", "relative_intensity": 76, "raman_active": false, "kinetic_energy": "H 94%", "motion": "turns OH groups"}, {"frequency_cm-1": 609, "symmetry": "Bg", "relative_intensity": null, "raman_active": true, "kinetic_energy": "H 99%", "motion": "turns OH groups"}, {"frequency_cm-1": 733, "symmetry": "Ag", "relative_intensity": null, "raman_active": true, "kinetic_energy": "H 95%", "motion": "turns OH groups"}, {"frequency_cm-1": 740, "symmetry": "Au (∥ b)", "relative_intensity": 0, "raman_active": false, "kinetic_energy": "H 95%", "motion": "turns OH groups"}, {"frequency_cm-1": 741, "symmetry": "Bu (⊥ b)", "relative_intensity": 50, "raman_active": false, "kinetic_energy": "H 90%", "motion": "turns OH groups"}, {"frequency_cm-1": 751, "symmetry": "Bg", "relative_intensity": null, "raman_active": true, "kinetic_energy": "H 98%", "motion": "turns OH groups"}, {"frequency_cm-1": 805, "symmetry": "Bu (⊥ b)", "relative_intensity": 9, "raman_active": false, "kinetic_energy": "H 92%", "motion": "turns OH groups"}, {"frequency_cm-1": 832, "symmetry": "Ag", "relative_intensity": null, "raman_active": true, "kinetic_energy": "H 91%", "motion": "turns OH groups"}, {"frequency_cm-1": 3684, "symmetry": "Ag", "relative_intensity": null, "raman_active": true, "kinetic_energy": "H 94%", "motion": "stretches O–H"}, {"frequency_cm-1": 3684, "symmetry": "Bu (⊥ b)", "relative_intensity": 12, "raman_active": false, "kinetic_energy": "H 94%", "motion": "stretches O–H"}, {"frequency_cm-1": 3698, "symmetry": "Bu (⊥ b)", "relative_intensity": 100, "raman_active": false, "kinetic_energy": "H 94%", "motion": "stretches O–H"}, {"frequency_cm-1": 3701, "symmetry": "Ag", "relative_intensity": null, "raman_active": true, "kinetic_energy": "H 94%", "motion": "stretches O–H"}]}, "ground_state": {"method": "r²SCAN+rVV10", "program": "our DFT code", "energy_above_hull_meV_per_atom": 0, "magnetic_order_without_4f_moments": "none"}, "notes_on_the_results": {"notes": ["The Born charges, as means over directions and each element's atoms, are 3.71 for Ho, −1.72 for O, 0.50 for H and −1.26 for Cl. A line's dipole needn't follow from the mean Born charges, since their principal values run from −2.02 to −1.33 for O and from −1.55 to −0.87 for Cl."]}, "run_times": {"this_property": ["Our DFT code, r²SCAN+rVV10 finite-difference Γ-point phonons with their ground state (12 atoms, 72 k-points): 4.9 min on 16 vCPUs (Intel Xeon).", "Our DFT code, r²SCAN DFPT permittivity and Born charges with their ground state (12 atoms, 72 k-points, 288-point k-mesh for the field's response in a reduced basis, 576-point k-mesh for the sum of the electric susceptibility): 62 s on 16 vCPUs (AMD EPYC).", "Together these used 94 vCPU-minutes."]}}